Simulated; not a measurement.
{"formula": "PrGeBO5", "space_group": "P3_1", "property": "relaxed structure and formation energy", "method": {"name": "r²SCAN", "program": "our DFT code", "known_error": "On compounds of trivalent lanthanides with 4f in the core in our tests, it missed measured volumes by 1.5% and five formation enthalpies by 0.1 eV per atom on average. Its competing phases and elements may have used any of our builds. Put on one zero, their energies agreed within 0.13 meV per atom in nine of ten, but about one magnetic run in fifty ended in another state."}, "notes": ["A learned potential took the relaxation's first steps, and DFT finished it. No distortion of lower symmetry was looked for, except any that an order of spins or orbitals brings, so the crystal may be unstable against one.", "The hull is built from a list of measured and predicted phases of these elements, in the same method. Most of those were relaxed by a learned potential and then loosely by DFT, which in a few left the potential's cell as it was.", "A label such as O1 counts that element's sites, in the structure's order.", "The relaxed crystal is itself among the listed phases, one from the Materials Project.", "Pr is calculated as trivalent, with its 4f electrons held in the core, so their moment and levels are left out. Its PAW file is pslibrary's, regenerated with an added f projector that was set by agreement with VASP.", "Holding 4f in the core leaves false steps in formation energy from one lanthanide to the next. In our tests against measurement, and relative to La₂O₃, the sesquioxides in plain r²SCAN are bound too weakly by 0.4 eV for each Pr, 0.25 for Nd and 0.1 for Sm, and too strongly by up to 0.1 for Tb to Er and 0.2 for Tm. Gd's and Lu's, with 4f in the valence, are 0.15 and 0.2 too weak on that scale. The steps are smaller in alloys. The energy above the hull mostly cancels these steps. A frozen 4f shell overstates the lanthanides' contraction. In our r²SCAN tests against measured cells, insulators' volumes were typically 2% too large with Pr or Nd and 1 to 2% too small with Dy to Tm, against 0.5% too large with Y, La or Lu. Pr's filled 4f level can really lie above the anions' bands, and narrow the gap greatly. Pr₂O₃'s measured optical gap is 3.9 eV (quoted by Boust et al., arXiv:2110.00400), while in our test HSE06 gave 5.3 with Pr's 4f shell frozen.", "The gap in r²SCAN is usually too narrow, unless a real 4f level lies inside it."], "values": {"formation_energy_eV_per_atom": -2.735, "energy_above_hull_meV_per_atom": 0, "band_gap_eV": 4.83, "gap_is_direct": false, "least_direct_gap_eV": 4.85, "density_g_per_cm3": 5.28, "volume_Å3_per_atom": 11.97, "magnetic_order_without_4f_moments": "none", "dimensions_of_bonding": 3, "is_polar": true, "nearest_neighbours_Å": {"B–O": 1.45, "Ge–O": 1.72, "Pr–O": 2.4}, "neighbours": {"Pr": "9 O at 2.40 to 2.71 Å [1 more O at 3.57 Å]", "Ge": "4 O (2 at 1.72 and 2 at 1.78 Å) [GeO₄ tetrahedron, angles 97 to 122°]", "B": "4 O (2 at 1.45, 1 at 1.50 and 1 at 1.51 Å)", "O1": "2 B at 1.45 Å (129° apart) and 1 Pr at 2.61 Å", "O2 and O5": "1 Ge at 1.72 Å and 2 Pr at 2.40 to 2.52 Å", "O3 and O4": "1 B at 1.50 to 1.51 Å, 1 Ge at 1.78 Å (B–O–Ge 122 to 123°) and 2 Pr at 2.59 to 2.71 Å"}, "shortest_distances_of_other_pairs_Å": {"Pr–Ge": 3.4}, "lowest_mixture_of_other_formulas": [{"formula": "PrBO3", "space_group": "Pnma", "share_of_atoms": 0.625, "formation_energy_eV_per_atom": -3.277, "structure_is_from": "the Materials Project"}, {"formula": "GeO2", "space_group": "P4_2/mnm", "share_of_atoms": 0.375, "formation_energy_eV_per_atom": -1.818, "structure_is_from": "the Materials Project"}], "energy_above_that_mixture_meV_per_atom": -4}, "structure": {"cell": {"a": 6.983, "c": 6.802}, "sites": [["Pr", "3a", 0.0021, 0.4156, 0], ["Ge", "3a", 0.4226, 0.0066, 0.1673], ["B", "3a", 0.0163, 0.8996, 0.9697], ["O", "3a", 0.02, 0.0646, 0.1019], ["O", "3a", 0.138, 0.6126, 0.6762], ["O", "3a", 0.1564, 0.3508, 0.3439], ["O", "3a", 0.3259, 0.1411, 0.3278], ["O", "3a", 0.5474, 0.3892, 0.6535]], "relaxed_in": "r²SCAN", "before_relaxation": {"source": "a calculated one from the Materials Project", "space_group": "P3_1", "cell": {"a": 6.966, "c": 6.786}, "sites": [["Pr", "3a", 0.0024, 0.4162, 0], ["Ge", "3a", 0.4228, 0.0058, 0.167], ["B", "3a", 0.0166, 0.8996, 0.9679], ["O", "3a", 0.0217, 0.066, 0.0993], ["O", "3a", 0.1399, 0.6128, 0.6774], ["O", "3a", 0.1563, 0.3513, 0.3419], ["O", "3a", 0.3258, 0.141, 0.3275], ["O", "3a", 0.5448, 0.3874, 0.6528]]}}, "notes_on_the_results": {"notes": ["Through its 9 O, Pr shares edges with 4 Pr, 2 Ge and 2 B, and corners with 4 Ge and 2 B. Through its 4 O, Ge shares edges with 2 Pr, and corners with 4 Pr and 2 B. Through its 4 O, B shares edges with 2 Pr, and corners with 2 Pr, 2 Ge and 2 B (B–O–B 129°).", "The formation energy is relative to double hcp Pr, diamond Ge, α-rhombohedral B and O₂ molecules.", "No moments survive from a start with parallel spins.", "The band gap is indirect, from a point near k = (0.33, 0.33, 0.01) to Γ. The least direct gap lies at Γ. Here k is in the reciprocal axes of the conventional cell."]}, "run_times": {"relaxation_and_ground_state": ["The learned potential PET-OMat, first guess at the structure, which DFT may not use (24 atoms): 13 s on 4 vCPUs (Intel Xeon).", "Our DFT code, r²SCAN single point, 2 runs (24 atoms): 10 s (150 k-points) and 11 s (4×4×4 k-mesh, spin-polarised) on 16 vCPUs (AMD EPYC).", "Our DFT code, r²SCAN relaxation (24 atoms, 4×4×4 k-mesh, 6 steps): 15 s on 16 vCPUs (AMD EPYC).", "Our DFT code, r²SCAN single point with band energies, 2 runs (24 atoms, 4×4×4 k-mesh): 12 s (bands at 34 k-points) and 16 s (bands at 49 k-points) on 16 vCPUs (AMD EPYC).", "Together these used 18 vCPU-minutes."]}}